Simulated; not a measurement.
{"formula": "MgV6O5F19", "space_group": "P1", "property": "relaxed structure and formation energy", "method": {"name": "r²SCAN+U+rVV10 (U = 1 eV on V)", "program": "dft", "known_error": "On oxides and halides with a U in our tests, it missed measured formation enthalpies by 0.03 eV per atom and volumes by 2% on average; but in 131 F-rich crystals, r²SCAN+rVV10, mostly without a U, made every volume smaller than the measured one, by 6% on average. Its competing phases and elements may have used any of our builds. Put on one zero, their energies agreed within 0.13 meV per atom in nine of ten, but about one magnetic run in fifty ended in another state."}, "notes": ["A learned potential took the relaxation's first steps, and DFT finished it. No distortion of lower symmetry was looked for, except any that an order of spins or orbitals brings, so the crystal may be unstable against one.", "The hull is built from a list of measured and predicted phases of these elements, in the same method. Most of those were relaxed by a learned potential and then loosely by DFT, which in a few left the potential's cell as it was.", "The energies of the metals with a U, and of O₂, F₂ and Cl₂, each have a shift that is fitted to measured formation enthalpies.", "In our tests on fluorides of Cr and Co, the method favoured the metal's higher valence by about 0.2 eV per metal atom, which bears on the energy above the hull.", "A label such as V1 counts that element's sites, in the structure's order.", "The formation energy is relative to hcp Mg, V's fitted energy, O₂'s fitted energy and F₂'s fitted energy.", "Its gap is called direct or indirect in the zone of the magnetic cell, which is twice as large as the crystal's primitive cell and folds its bands.", "In our tests on five chlorides and bromides, the gap in r²SCAN with a U was up to 1.5 eV too narrow. We have tested no fluoride, whose gap may be several eV too narrow.", "r²SCAN+U+rVV10 can choose the wrong magnetic order, or give one to a crystal that really has none.", "A U can give moments to a compound with one d electron that really has none, as it does the metal SrVO₃, and VO₂, whose ions really pair."], "caution": "Some of these results are doubtful; see the notes after them.", "values": {"formation_energy_eV_per_atom": -2.858, "energy_above_hull_meV_per_atom": 49, "band_gap_eV": 0.62, "gap_is_direct": true, "least_direct_gap_eV": 0.62, "density_g_per_cm3": 3.33, "volume_Å3_per_atom": 12.4, "magnetic_order": "antiferromagnetic", "kind_of_order_is_decided_in_this_method": true, "net_moment_μB_per_formula_unit": 0.0, "dimensions_of_bonding": 2, "is_polar": true, "nearest_neighbours_Å": {"V–O": 1.6, "V–F": 1.7, "Mg–F": 1.86}, "neighbours": {"Mg": "5 F at 1.86 to 2.00 Å", "V1": "4 F at 1.70 to 2.02 Å and 2 O at 1.84 and 1.94 Å [VF₄O₂ octahedron, uneven bonds, angles 76 to 103°]", "V2 and V5": "2 O (1 at 1.60 to 1.61 and 1 at 2.02 to 2.06 Å) and 4 F (3 at 1.73 to 1.79 and 1 at 2.25 to 2.32 Å) [VO₂F₄ octahedron, uneven bonds, angles 76 to 103°]", "V3": "1 O at 1.68 Å and 5 F at 1.76 to 2.06 Å [VOF₅ octahedron, uneven bonds, angles 79 to 103°]", "V4": "2 O at 1.65 and 1.69 Å and 4 F (2 at 1.72 to 1.87 and 2 at 2.15 to 2.17 Å) [VO₂F₄ octahedron, uneven bonds, angles 73 to 105°]", "V6": "5 F at 1.70 to 1.91 Å and 1 O at 1.86 Å [VF₅O octahedron, uneven bonds, angles 83 to 97°]", "O1, O2 and O5": "2 V (1 at 1.60 to 1.65 and 1 at 1.94 to 2.06 Å) (156 to 158° apart)", "O3 and O4": "2 V at 1.68 to 1.86 Å (150 to 151° apart)", "F1, F3 and F19": "2 V (1 at 1.78 to 1.89 and 1 at 2.17 to 2.32 Å) (137 to 140° apart)", "F2, F10 and F18": "2 V at 1.90 to 2.06 Å (149 to 156° apart)", "F4, F5, F8, F9, F11, F12, F15 and F16": "1 V at 1.70 to 1.76 Å", "F6, F7, F13 and F14": "1 Mg at 1.86 to 1.99 Å and 1 V at 1.86 to 1.94 Å", "F17": "1 Mg at 2.00 Å and 2 V at 2.02 and 2.15 Å"}, "shortest_distances_of_other_pairs_Å": {"Mg–V": 3.12, "V–V": 3.42}, "lowest_mixture_of_other_formulas": [{"formula": "MgV2O2F8", "space_group": "C2/m", "share_of_atoms": 0.419, "formation_energy_eV_per_atom": -2.987, "structure_is_by_analogy": true}, {"formula": "VOF2", "space_group": "Cc", "share_of_atoms": 0.258, "formation_energy_eV_per_atom": -2.871, "structure_is_from": "our own calculations"}, {"formula": "VF4", "space_group": "P2_1/c", "share_of_atoms": 0.161, "formation_energy_eV_per_atom": -2.982}, {"formula": "VOF3", "space_group": "P2_1/c", "share_of_atoms": 0.161, "formation_energy_eV_per_atom": -2.685, "structure_is_from": "the Materials Project"}], "energy_above_that_mixture_meV_per_atom": 49}, "structure": {"cell": {"a": 5.165, "b": 5.258, "c": 14.379, "alpha": 79.8, "beta": 89.64, "gamma": 88.92}, "sites": [["Mg", "1a", 0.001, 0.013, -0.004], ["V", "1a", 0.2536, 0.3902, 0.8291], ["V", "1a", 0.261, 0.9293, 0.5166], ["V", "1a", 0.2776, 0.6209, 0.2001], ["V", "1a", 0.6918, 0.8704, 0.8254], ["V", "1a", 0.728, 0.4254, 0.5172], ["V", "1a", 0.7475, 0.1524, 0.2039], ["O", "1a", 0.4389, 0.6929, 0.4946], ["O", "1a", 0.4557, 0.0879, 0.8103], ["O", "1a", 0.4614, 0.3719, 0.177], ["O", "1a", 0.5455, 0.5877, 0.8211], ["O", "1a", 0.5565, 0.1901, 0.497], ["F", "1a", 0.0373, 0.2756, 0.547], ["F", "1a", 0.0564, 0.9441, 0.2109], ["F", "1a", 0.0551, 0.6656, 0.8632], ["F", "1a", 0.1439, 0.445, 0.7159], ["F", "1a", 0.1723, 0.087, 0.4047], ["F", "1a", 0.1714, 0.7336, 0.0697], ["F", "1a", 0.2899, 0.2558, 0.9574], ["F", "1a", 0.3168, 0.6057, 0.3223], ["F", "1a", 0.3361, 0.932, 0.6345], ["F", "1a", 0.5601, 0.8683, 0.1742], ["F", "1a", 0.6563, 0.4422, 0.6347], ["F", "1a", 0.6875, 0.0635, 0.3218], ["F", "1a", 0.7019, 0.8286, 0.9569], ["F", "1a", 0.8299, 0.221, 0.0738], ["F", "1a", 0.8276, 0.5696, 0.4054], ["F", "1a", 0.848, 0.9345, 0.7177], ["F", "1a", 0.944, 0.1606, 0.8597], ["F", "1a", 0.9513, 0.4373, 0.2204], ["F", "1a", 0.9566, 0.7817, 0.543]], "relaxed_in": "r²SCAN+U+rVV10 (U = 1 eV on V)", "before_relaxation": {"source": "a calculated one from the Materials Project", "space_group": "P1", "cell": {"a": 5.356, "b": 5.421, "c": 15.502, "alpha": 80.88, "beta": 89.8, "gamma": 88.59}, "sites": [["Mg", "1a", 0, 0, 0], ["V", "1a", 0.254, 0.3511, 0.8411], ["V", "1a", 0.2678, 0.942, 0.5168], ["V", "1a", 0.2766, 0.6303, 0.1933], ["V", "1a", 0.6925, 0.8302, 0.8386], ["V", "1a", 0.7212, 0.4368, 0.5166], ["V", "1a", 0.7462, 0.1594, 0.196], ["O", "1a", 0.4525, 0.7106, 0.4949], ["O", "1a", 0.4681, 0.0567, 0.8269], ["O", "1a", 0.478, 0.3928, 0.172], ["O", "1a", 0.5363, 0.5579, 0.8365], ["O", "1a", 0.5437, 0.2085, 0.4964], ["F", "1a", 0.0192, 0.2755, 0.5457], ["F", "1a", 0.0347, 0.9296, 0.203], ["F", "1a", 0.0432, 0.619, 0.8689], ["F", "1a", 0.1657, 0.4, 0.7315], ["F", "1a", 0.1702, 0.0866, 0.4116], ["F", "1a", 0.1766, 0.7337, 0.0695], ["F", "1a", 0.2827, 0.2352, 0.963], ["F", "1a", 0.3065, 0.6153, 0.3093], ["F", "1a", 0.3389, 0.953, 0.6278], ["F", "1a", 0.5359, 0.8912, 0.1717], ["F", "1a", 0.6591, 0.4587, 0.6278], ["F", "1a", 0.694, 0.0862, 0.3083], ["F", "1a", 0.7192, 0.8041, 0.9618], ["F", "1a", 0.8235, 0.2043, 0.0728], ["F", "1a", 0.8273, 0.5731, 0.4123], ["F", "1a", 0.8324, 0.886, 0.7348], ["F", "1a", 0.9626, 0.1168, 0.8685], ["F", "1a", 0.9692, 0.4269, 0.2084], ["F", "1a", 0.9791, 0.7827, 0.5436]]}}, "notes_on_the_results": {"notes": ["Through its 5 F, Mg shares edges with 2 V, and corners with 2 V. Through their 2 O and 4 F, V1 and V4 each share an edge with 1 Mg, and corners with 4 V (V–O/F–V 139 to 158°). Through their 2 O and 4 F, V2 and V5 each share corners with 4 V (V–O/F–V 137 to 157°). Through their 1 O and 5 F, V3 and V6 each share corners with 1 Mg and 4 V (V–O/F–V 149 to 156°).", "The strongest bonds, judged by their lengths, form layers, and the shortest contact between those is O–F at 2.68 Å.", "Another structure of this formula, one from the Materials Project in space group P1 too but with its atoms arranged differently, lies 10 meV per atom below the crystal. That structure has a formation energy of −2.868 eV per atom and 12.0 Å³ per atom, and is listed with 31 atoms in its primitive cell. On its own mesh of k-points, that structure's gap is 1.4 eV in r²SCAN+U+rVV10 (a full calculation may find another magnetic order, and a gap that differs by about 1 eV).", "Occupations of the d shells' natural orbitals, out of 1 for each spin, with U = 1 eV on V: V1, majority 0.95, 0.32, 0.27, 0.23, 0.20 and minority 0.28, 0.26, 0.19, 0.17, 0.12; V2, 0.36, 0.32, 0.31, 0.30, 0.23 in both spins; V3, majority 0.97, 0.34, 0.29, 0.26, 0.21 and minority 0.28, 0.22, 0.19, 0.17, 0.11; V4, majority 0.36, 0.34, 0.30, 0.28, 0.26 and minority 0.37, 0.32, 0.30, 0.28, 0.26. Other sites are left out.", "The electrons with a U may settle in several states, and this is the lowest that a search found in this cell."]}, "run_times": {"relaxation_and_ground_state": ["The learned potential PET-OMat, first guess at the structure, which DFT may not use (31 atoms): 12 s on 4 vCPUs (AMD EPYC).", "r²SCAN+U+rVV10 single point, 50 runs: from 16 s (31 atoms, 48 k-points, light settings) to 3.0 min (124 atoms, 16 k-points, spin-polarised, light settings) on 16 vCPUs (AMD EPYC), summing to 45 min.", "r²SCAN+U+rVV10 search for the lowest filling of the orbitals, 2 runs (spin-polarised, light settings): 77 s (62 atoms, 4 k-points) and 95 s (31 atoms, 9 k-points) on 16 vCPUs (AMD EPYC).", "r²SCAN+U+rVV10 relaxation, 11 runs: from 47 s (31 atoms, 48 k-points, spin-polarised, 2 steps) to 6.8 min (62 atoms, 24 k-points, spin-polarised, 15 steps) on 16 vCPUs (AMD EPYC), summing to 25 min.", "r²SCAN+U+rVV10 single point with band energies, 2 runs (62 atoms, 60 k-points, spin-polarised): 4.3 min (bands at 59 k-points) and 7.2 min (bands at 108 k-points) on 16 vCPUs (AMD EPYC).", "Together these used 23 vCPU-hours."]}}